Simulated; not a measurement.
{"formula": "C15H17NO4", "space_group": "P-1", "property": "orbital make-up of the electronic states", "method": {"name": "r²SCAN+rVV10, with Löwdin's projections of the states", "program": "our DFT code", "known_error": "In our tests on 61 crystals, our DFT code and VASP agreed within 0.05 eV on a centre and 1 point on a share nine times in ten, but another choice of orbitals often changes a share by 10 to 60% of itself, and typically moves a centre by 0.1 eV, or by 0.3 for an early metal's d and 0.7 for a metal's p."}, "notes": ["Our DFT code projects the states on free atoms' orbitals, made orthogonal by Löwdin's method, and our own script averages over energy, so counts and shares are approximate.", "A shell's centre is the mean energy of the middle 80% of its filled states, over all its element's atoms, and its marks are the means around their 10% and 90% points. Its count includes its share of the bonds, so a formally empty shell has one too.", "Energies are from the valence-band top, and states are counted down to −12 eV. A shell may have gaps between its marks, so its centre is a mean and needn't be a level. Weight in a distant band can pull a mark far out, and the centre too.", "The shares of the highest filled and the lowest empty state are means over any states that are degenerate with them. Those within 0.3 eV can differ, since a flatter band nearby can outweigh that state.", "The rest of the states lies in shells that aren't named, such as most elements' outer s, or in no orbital, as between the atoms.", "The remaining notes are on the crystal's structure and ground state.", "In a crystal of molecules, the gap in r²SCAN+rVV10 was typically 35 to 45% narrower than by G₀W₀ in our tests."], "caution": "Some of these results are doubtful; see the notes after them.", "values": {"filled_shells": {"C 2p": {"electrons_per_atom": 2.8, "centre_eV": -5.12, "lower_mark_eV": -9.7, "upper_mark_eV": -1.1}, "H 1s": {"electrons_per_atom": 0.6, "centre_eV": -6.42, "lower_mark_eV": -10.4, "upper_mark_eV": -3.3}, "O 2p": {"electrons_per_atom": 4.7, "centre_eV": -4.3, "lower_mark_eV": -8.8, "upper_mark_eV": -1.3}, "N 2p": {"electrons_per_atom": 3.9, "centre_eV": -8.01, "lower_mark_eV": -10.0, "upper_mark_eV": -4.7}}, "shares_within_0.3_eV_of_the_valence_band_top_percent": {"C 2p": 76, "O 2p": 21, "H 1s": 1, "N 2p": 1, "the rest": 2}, "shares_within_0.3_eV_of_the_conduction_band_bottom_percent": {"C 2p": 78, "O 2p": 15, "H 1s": 1, "the rest": 5}, "shares_of_the_highest_filled_state_percent": {"C 2p": 75, "O 2p": 21, "H 1s": 1, "N 2p": 1, "the rest": 1}, "shares_of_the_lowest_empty_state_percent": {"C 2p": 77, "O 2p": 15, "H 1s": 2, "the rest": 6}}, "structure": {"cell": {"a": 8.094, "b": 8.578, "c": 10.367, "alpha": 85.43, "beta": 77.3, "gamma": 63.96}, "sites": [["C", "2i", 0.0235, 0.0125, 0.2156], ["C", "2i", 0.0307, 0.894, 0.666], ["C", "2i", 0.0494, 0.4542, 0.7644], ["C", "2i", 0.1072, 0.0239, 0.8271], ["C", "2i", 0.1066, 0.1452, 0.3852], ["C", "2i", 0.1502, 0.522, 0.2285], ["C", "2i", 0.2143, 0.8358, 0.593], ["C", "2i", 0.2619, 0.459, 0.0911], ["C", "2i", 0.2758, 0.5729, 0.9902], ["C", "2i", 0.288, 0.9727, 0.7522], ["C", "2i", 0.3434, 0.8771, 0.6346], ["C", "2i", 0.3504, 0.2819, 0.0608], ["C", "2i", 0.3734, 0.5129, 0.863], ["C", "2i", 0.45, 0.2193, 0.934], ["C", "2i", 0.4591, 0.3355, 0.8338], ["H", "2i", 0.0481, 0.5717, 0.7989], ["H", "2i", 0.0691, 0.0937, 0.9198], ["H", "2i", 0.1198, 0.3489, 0.8276], ["H", "2i", 0.1247, 0.5298, 0.5749], ["H", "2i", 0.1439, 0.329, 0.5761], ["H", "2i", 0.1654, 0.9699, 0.1581], ["H", "2i", 0.1487, 0.6443, 0.2531], ["H", "2i", 0.2135, 0.4266, 0.3009], ["H", "2i", 0.2139, 0.7111, 0.0113], ["H", "2i", 0.2559, 0.7618, 0.5022], ["H", "2i", 0.3073, 0.3657, 0.6269], ["H", "2i", 0.3412, 0.192, 0.1388], ["H", "2i", 0.3881, 1.0038, 0.7852], ["H", "2i", 0.3845, 0.6023, 0.7853], ["H", "2i", 0.3892, 0.845, 0.3033], ["H", "2i", 0.4082, 0.1304, 0.4021], ["H", "2i", 0.4804, 0.9188, 0.088], ["O", "2i", 0.0421, 0.2646, 0.4714], ["O", "2i", 0.2811, 0.0588, 0.339], ["O", "2i", 0.4568, 0.7164, 0.2941], ["O", "2i", 0.481, 0.1785, 0.4389], ["N", "2i", 0.1663, 0.4154, 0.6275]], "relaxed_in": "r²SCAN+rVV10", "starting_structure": "a measured one from the Crystallography Open Database"}, "ground_state": {"method": "r²SCAN+rVV10", "program": "our DFT code", "energy_above_hull_meV_per_atom": 139, "magnetic_order": "none"}, "notes_on_the_results": {"notes": ["What a shell has below the lowest energy that is counted, as in the 2s bands of N, O and F, is left out, so its count can be short. That limit may run through a band here, so the marks and centres of H 1s may depend on it."]}, "run_times": {"this_property": ["Our DFT code, r²SCAN+rVV10 single point with density of states (74 atoms, 48 k-points, 384-point k-mesh for the density of states): 3.8 min on 16 vCPUs (AMD EPYC)."]}}